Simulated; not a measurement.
{"formula": "Ba2HOAt", "space_group": "C2/m", "property": "relaxed structure and formation energy", "method": {"name": "r²SCAN+rVV10", "program": "our DFT code", "known_error": "On compounds with a large volume per atom in our tests, it missed measured formation enthalpies by 0.06 eV per atom and volumes by 1.7% on average."}, "notes": ["A learned potential took the relaxation's first steps, and DFT finished it. No distortion of lower symmetry was looked for, except any that an order of spins or orbitals brings, so the crystal may be unstable against one.", "The values with spin–orbit coupling rest on a further run, with no atom moved. All the others leave it out. In our tests on six compounds, our DFT code and VASP differed by 0.01 eV per atom on average in the coupling's effect on the formation energy.", "The hull is built from a list of measured and predicted phases of these elements, in the same method. Most of those were relaxed by a learned potential and then loosely by DFT, which in a few left the potential's cell as it was.", "The formation energy leaves out zero-point energy, which matters with so much hydrogen.", "A label such as Ba1 counts that element's sites, in the structure's order.", "Our list of phases has no other structure of this formula, so none was compared.", "Nearly all the compounds of At from which the hull is built are copies of like elements' compounds, so a missing competing phase is likelier than usual.", "Spin–orbit coupling, left out unless a result names it, is strong in At. In our r²SCAN tests it raised four astatides' formation energies by 0.2 eV per At atom, lowered KAtF₄'s by as much, and narrowed the astatides' gaps by up to 0.9 eV.", "Astatine has no stable isotope, so this crystal is radioactive.", "The gap in r²SCAN+rVV10 is typically 20 to 30% too narrow, by our tests.", "With spin–orbit coupling a gap in r²SCAN+rVV10 is usually too narrow, so it needn't be nearer the real one than the gap without."], "structure": {"cell": {"a": 14.202, "b": 4.369, "c": 10.648, "beta": 118.87}, "sites": [["Ba", "4i", 0.0378, 0, 0.3017], ["Ba", "4i", 0.3514, 0, 0.9447], ["O", "4i", 0.4672, 0, 0.8248], ["H", "4i", 0.1511, 0, 0.9292], ["At", "4i", 0.3297, 0, 0.3625]], "relaxed_in": "r²SCAN+rVV10", "before_relaxation": {"source": "a guess, made by putting other elements into another crystal's structure, with its cell estimated from like compounds, by learned potentials and a fit to DFT's volumes", "space_group": "C2/m", "cell": {"a": 14.436, "b": 4.397, "c": 10.92, "beta": 120.23}, "sites": [["Ba", "4i", 0.0403, 0, 0.2953], ["Ba", "4i", 0.3519, 0, 0.945], ["O", "4i", 0.4652, 0, 0.828], ["H", "4i", 0.1525, 0, 0.9322], ["At", "4i", 0.3369, 0, 0.3591]]}}, "values": {"formation_energy_eV_per_atom": -1.946, "energy_above_hull_meV_per_atom": 0, "band_gap_eV": 3.26, "gap_is_direct": false, "least_direct_gap_eV": 3.61, "density_g_per_cm3": 5.76, "volume_Å3_per_atom": 28.93, "magnetic_order": "none", "formation_energy_with_spin_orbit_eV_per_atom": -1.902, "band_gap_with_spin_orbit_eV": 3.04, "least_direct_gap_with_spin_orbit_eV": 3.18, "dimensions_of_bonding": 3, "is_polar": false, "nearest_neighbours_Å": {"Ba–O": 2.52, "Ba–H": 2.57, "Ba–At": 3.74}, "neighbours": {"Ba1": "2 O at 2.55 Å (O–Ba–O 118°), 1 H at 2.62 Å and 5 At (2 at 3.82, 1 at 3.87 and 2 at 3.97 Å) [BaO₂HAt₅ square antiprism]", "Ba2": "2 O at 2.52 and 2.56 Å (O–Ba–O 83°), 3 H (2 at 2.57 and 1 at 2.77 Å) and 2 At at 3.74 Å", "O": "4 Ba (1 at 2.52, 2 at 2.55 and 1 at 2.56 Å)", "H": "4 Ba (2 at 2.57, 1 at 2.62 and 1 at 2.77 Å)", "At": "7 Ba at 3.74 to 3.97 Å"}, "shortest_distances_of_other_pairs_Å": {"Ba–Ba": 3.8}, "lowest_mixture_of_other_formulas": [{"formula": "Ba2H3At", "space_group": "P-3m1", "share_of_atoms": 0.4, "formation_energy_eV_per_atom": -1.009, "structure_is_by_analogy": true}, {"formula": "Ba2OAt2", "space_group": "Ibam", "share_of_atoms": 0.333, "formation_energy_eV_per_atom": -2.341, "structure_is_by_analogy": true}, {"formula": "BaO", "space_group": "Fm-3m", "share_of_atoms": 0.267, "formation_energy_eV_per_atom": -2.831, "structure_is_from": "the Materials Project"}], "energy_above_that_mixture_meV_per_atom": -7}, "notes_on_the_results": {"notes": ["Through its 2 O and 1 H, Ba1 shares edges with 2 Ba, and corners with 5 Ba (Ba–O/H–Ba 114 to 128°). Through its 2 O and 3 H, Ba2 shares edges with 5 Ba, and corners with 5 Ba (Ba–O/H–Ba 114 to 128°). That count leaves out At.", "The formation energy is relative to bcc Ba, O₂ molecules, H₂ molecules and solid At₂ (a calculated form, as the solid has never been made).", "The relaxed crystal is itself among the listed phases, one built by analogy with a form of Ba₂OHI.", "No moments survive from a start with parallel spins.", "The band gap is indirect, from the zone-boundary point k = (0.5, 0.5, −0.5) to Γ. The least direct gap lies at a point near k = (0.23, 0.11, −0.11). Here k is in the reciprocal axes of the conventional cell."]}, "run_times": {"relaxation_and_ground_state": ["The learned potential PET-MAD, first guess at the structure, which DFT may not use (10 atoms): 11 s on 4 vCPUs (Intel Xeon).", "Our DFT code, r²SCAN+rVV10 single point, 2 runs (10 atoms): 35 s (24 k-points) and 55 s (36 k-points, spin-polarised) on 4 vCPUs (Intel Xeon).", "Our DFT code, r²SCAN+rVV10 single point (10 atoms, 144 k-points): 6 s on 16 vCPUs (AMD EPYC).", "Our DFT code, r²SCAN+rVV10 relaxation (10 atoms, 36 k-points, 12 steps): 2.4 min on 16 vCPUs (Intel Xeon).", "Our DFT code, r²SCAN+rVV10 single point with band energies, 2 runs (10 atoms, 36 k-points): 14 s (bands at 42 k-points) and 26 s (bands at 86 k-points) on 16 vCPUs (Intel Xeon).", "Our DFT code, r²SCAN+rVV10 single point with band energies (10 atoms, 36 k-points, bands at 30 k-points): 40 s on 4 vCPUs (Intel Xeon).", "Our DFT code, r²SCAN+rVV10+SOC single point with band energies, 2 runs (10 atoms, 24 k-points): 51 s (bands at 11 k-points) and 5.8 min (with a search for the band edges over many further k-points) on 16 vCPUs (Intel Xeon).", "Together these used 2.8 vCPU-hours."]}}